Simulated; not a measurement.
{"formula": "U2SbN2", "space_group": "I4/mmm", "property": "magnetic ground state among collinear orders", "method": {"name": "r²SCAN", "program": "dft", "known_error": "On compounds of Ce, Yb and the actinides in our tests, it told rightly whether a magnet has a net moment or is an antiferromagnet in 29 of 41, and gave moments to 30 of 43 that have no magnetic order."}, "notes": ["The moments are spins alone, and a site's is that within a sphere whose radius is about 0.4 of its atom's shortest bond.", "The values with spin–orbit coupling rest on a further run, with no atom moved and the spins started along c. All the others leave it out.", "The polarisation is averaged over about 0.1 eV.", "A partly filled 5f shell has several states in r²SCAN, and a calculation can end in one that is up to 0.1 eV per atom above the lowest, with another gap and another ranking of the magnetic orders. In our tests, r²SCAN's volumes for metals with moments on uranium ran from 4% too small to 7% too large. In our tests against measurement, r²SCAN bound U₂N₃ too strongly, by 0.12 to 0.15 eV per atom, though it had UN's formation energy right.", "The moments on uranium are the spins alone, without the orbital moment, which opposes the spin and is usually as large or larger. The real moments on uranium, and their order, may be quite different, and in many such metals they vanish.", "The fillings of the 5f orbitals in these states weren't compared, so some of the difference between them may not be a coupling of the spins.", "r²SCAN can give a metal moments that are too large, or that the real one lacks, and can choose the wrong order."], "caution": "Some of these results are doubtful; see the notes after them.", "structure": {"cell": {"a": 3.897, "c": 12.39}, "sites": [["U", "4e", 0, 0, 0.3419], ["Sb", "2a", 0, 0, 0], ["N", "4d", 0, 0.5, 0.25]], "relaxed_in": "r²SCAN", "starting_structure": "a measured one from the Crystallography Open Database"}, "values": {"magnetic_order": "ferromagnetic", "kind_of_order_is_decided_in_this_method": true, "net_moment_μB_per_formula_unit": 3.0, "magnetisation_T": 0.37, "site_moments_μB": {"U": 1.37, "Sb": -0.23, "N": -0.13}, "spin_polarisation_at_fermi_level_percent": 98, "with_spin_orbit": {"sizes_of_spin_moments_μB": {"U": 1.23, "Sb": 0.19}, "net_spin_moment_μB_per_formula_unit": 2.8}, "without_it_on_the_same_k_points": {"sizes_of_spin_moments_μB": {"U": 1.37, "Sb": 0.23}, "net_spin_moment_μB_per_formula_unit": 3.0}, "list_of_orders_from_another_structure_or_filling": [{"order": "parallel spins", "energy_meV_per_magnetic_atom": 0}, {"order": "spins opposed in none of the U–U pairs at 3.56 Å, none at 3.59 Å and all at 3.92 Å", "energy_meV_per_magnetic_atom": 33}, {"order": "spins opposed in none of the U–U pairs at 3.56 Å, all at 3.59 Å and all at 3.92 Å", "energy_meV_per_magnetic_atom": 97}, {"order": "spins opposed in all of the U–U pairs at 3.56 Å, all at 3.59 Å and none at 3.92 Å", "energy_meV_per_magnetic_atom": 104}]}, "ground_state": {"method": "r²SCAN", "program": "dft", "energy_above_hull_meV_per_atom": 0}, "notes_on_the_results": {"notes": ["By their coarse meshes of k-points, the list's energies can be several meV off.", "The runs in the list of orders had another structure, spin state or filling of the orbitals than the ground state, so their energies don't measure the coupling of its spins.", "This is the lowest state found from 20 collinear starts. The list's distances and energies, per U, are from rougher runs with fewer k-points, on one structure close to the final one. With the two compared states relaxed and with the full k-points, the best other state lies 29 meV per U higher. The list leaves out further states, from +113 up.", "Parallel spins gain 24 meV per U on leaving the crystal's symmetry, under which the electrons share a degenerate level's orbitals equally. That comes from filling some of those orbitals rather than others, together with the distortion, and mostly from the filling if the atoms hardly move.", "Spin–orbit coupling, which the search of orders leaves out, splits an f shell's levels by itself, so the real crystal may gain nothing by distorting.", "A distortion to a lower symmetry strains the crystal by up to 0.8%, which is averaged out in the structure that is given.", "The minority spin has a gap of 0.53 eV, with the Fermi level within 0.05 eV of its lower edge. DFT can miss strong correlation in the 5f bands of uranium, so the real states at the Fermi level may be quite different.", "Spin–orbit coupling takes the ground state's density of states at the Fermi level from 0.47 to 0.67 per eV per atom. So large a change may come from a sharp peak, and is then unreliable."]}}